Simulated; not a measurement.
{"formula": "BiB3O6", "space_group": "Pca2_1", "property": "point defect", "of": {"defect": "Si on B's site", "site": ["B", "4a", 0.0723, 0.6717, 0.5529]}, "method": {"name": "DD-RSH-CAM supercell at one k-point, with the atoms held where r²SCAN left them after a search in PBEsol, and corrected for its size", "program": "VASP 6.6.1, with our DFT code for the band gap and the permittivities, and pydefect 0.10.1 for the correction", "known_error": "Seventeen donors' levels were 0.19 eV from measured ones on average, but the six deeper than 0.1 eV were 0.4 off and the worst 1.7."}, "notes": ["The exact exchange is cut off at 7.0 Å, the radius of a sphere of the supercell's volume, but the nearest images lie only 8.9 Å apart. A bond's or an ion's electrons spread over an Å or two, so they partly exchange with their own copies, which lowers the valence band, and can put a level in DD-RSH-CAM too high in the gap by perhaps 0.2 eV.", "The remaining notes are on the crystal's structure and ground state.", "With spin–orbit coupling a gap in r²SCAN is usually too narrow, so it needn't be nearer the real one than the gap without."], "caution": "Some of these results are doubtful; see the notes after them.", "structure": {"cell": {"a": 18.464, "b": 4.461, "c": 4.288}, "sites": [["Bi", "4a", 0.1622, 0.1548, 0], ["B", "4a", 0.0016, 0.8245, 0.0808], ["B", "4a", 0.0723, 0.6717, 0.5529], ["B", "4a", 0.2128, 0.634, 0.5298], ["O", "4a", 0.0181, 0.8722, 0.7263], ["O", "4a", 0.0602, 0.3617, 0.628], ["O", "4a", 0.0679, 0.7365, 0.2231], ["O", "4a", 0.1458, 0.7572, 0.6621], ["O", "4a", 0.2116, 0.3093, 0.5374], ["O", "4a", 0.2244, 0.7466, 0.2114]], "relaxed_in": "r²SCAN", "starting_structure": "a calculated one from the Materials Project"}, "values": {"stable_charges": null, "transition_levels": null}, "ground_state": {"method": "r²SCAN", "program": "our DFT code", "energy_above_hull_meV_per_atom": 0, "magnetic_order": "none"}, "notes_on_the_results": {"notes": ["Charges from +1 to −1 were calculated, in a supercell of 160 atoms whose images lie 8.9 Å apart. There, at one mean-value k-point, away from Γ, VASP relaxed 14 defect structures with PBEsol, and then, with r²SCAN, the best at each charge that the defect held. A relaxation stops, often at its first step in the second functional, once it is predicted to gain under 4 meV more in the first or 8 meV in the second, and that gain is counted. One that runs out of steps may have up to 50 meV left. The size correction (after Kumagai and Oba) uses a static permittivity of 16 to 27 by axis. Of three sites it is on the one that is lowest at a charge of +1, by 0.03 and 0.36 eV in PBEsol. Its other charges were started only there, and on another site its levels may differ.", "VASP then ran DD-RSH-CAM on three of the defect's structures and on the perfect cell, with the atoms held. Those are the states that were stable in r²SCAN or might become so, and the hybrid hasn't tested any other charge. The valence-band top is the perfect cell's highest level, moved by r²SCAN's step from its k-point to the true top, and the gap of 6.5 eV is DD-RSH-CAM's by our DFT code. These values leave out spin–orbit coupling, which narrows the ground state's gap by 1.05 eV. DD-RSH-CAM's share of exact exchange falls from 100% at short range to 24% at long range, which is the inverse of the crystal's electronic permittivity, and is half way between at 0.3 Å.", "Its levels in DD-RSH-CAM aren't settled, since the exact exchange reaches too far for a supercell of this shape.", "Counting from the valence-band top, the study from r²SCAN's energies, in HSE06's gap of 5.4 eV, has (+1/0) at 4.55 eV. That puts (+1/0) 0.82 eV below HSE06's conduction-band bottom. That study's energy at a charge of 0 isn't plain r²SCAN's, whose self-interaction tends to spread a carrier. The trapped electron's energy is taken from its orbital, as calculated in the same structure without that carrier.", "These further numbers aren't settled. By DD-RSH-CAM's own states, at +1, 0 and −1, (+1/0) lies 0.93 eV below the conduction-band bottom, and (0/−1) lies 0.53 eV below the conduction-band bottom.", "The remaining notes are on the crystal's structure and ground state.", "Without spin–orbit coupling, a wide gap in r²SCAN of an oxide of Bi is typically within about 10% of the measured edge of absorption."]}, "run_times": {"this_property": ["Our DFT code, r²SCAN DFPT permittivity and Born charges with their ground state (40 atoms, 30 k-points, further k-points of its own for the field's response): 37 s on 16 vCPUs (AMD EPYC).", "Our DFT code, RPA@r²SCAN dielectric matrix at one q-point with its ground state (40 atoms, 4 k-points, 1,473 empty bands, 150 eV screening cutoff): 1.9 min on 16 vCPUs (Intel Xeon).", "Our DFT code, DD-RSH-CAM single point (40 atoms, 18 k-points): 75 s on 16 vCPUs (Intel Xeon).", "Our DFT code, DD-RSH-CAM's screened stand-in single point with band energies (40 atoms, 18 k-points, bands at 5 k-points): 2.4 min on 16 vCPUs (Intel Xeon).", "Our DFT code, r²SCAN single point (40 atoms, 30 k-points): 19 s on 4 vCPUs (AMD EPYC).", "Our DFT code, HSE06 single point with band energies (40 atoms, 18 k-points, bands at 5 k-points): 3.0 min on 16 vCPUs (AMD EPYC).", "Our DFT code, r²SCAN single point with band energies (40 atoms, 50 k-points, bands at 4 k-points): 15 s on 16 vCPUs (AMD EPYC).", "Our DFT code, r²SCAN DFPT Γ-point phonons, permittivity and Born charges with their ground state (40 atoms, 30 k-points, further k-points of its own for the field's response): 2.3 min on 16 vCPUs (AMD EPYC).", "pydefect, finite-size charge corrections, 25 runs: 2 to 16 s each on 4 vCPUs (AMD EPYC), summing to 91 s.", "Its runs, timed or not, include those on the perfect crystal, and the semilocal search for the defect's structures."]}}